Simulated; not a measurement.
{"formula": "As2Se2S", "space_group": "C2/m", "property": "point defect", "of": {"defect": "S vacancy"}, "method": {"name": "HSE06 supercell at one k-point, with the atoms held where r²SCAN+rVV10 left them after a search in PBEsol, and corrected for its size", "program": "VASP 6.6.1, with our DFT code for the band gap and the permittivities, and pydefect 0.10.1 for the correction", "known_error": "Seven anion vacancies' levels were 0.5 eV from measured ones on average."}, "notes": ["Charges from +2 to 0 were calculated, in a supercell of 50 atoms whose images lie 9.5 Å apart. There, at one mean-value k-point, away from Γ, VASP relaxed seven defect structures with PBEsol, and then, with r²SCAN+rVV10, the best at each charge that the defect held. A relaxation stops, often at its first step in the second functional, once it is predicted to gain under 4 meV more in the first or 8 meV in the second, and that gain is counted. One that runs out of steps may have up to 50 meV left. The size correction (after Kumagai and Oba) uses a static permittivity of 11 to 180 by axis."], "caution": "Some of these results are doubtful; see the notes after them.", "values": {"host_band_gap_eV": 1.11, "stable_charges": [2, 0], "further_charges_may_be_stable": true, "transition_levels": [{"charges": "+2/0", "above_valence_band_eV": 0.54, "below_conduction_band_eV": 0.57}]}, "structure": {"cell": {"a": 13.73, "b": 3.672, "c": 9.455, "beta": 95.85}, "sites": [["As", "4i", 0.1076, 0, 0.4223], ["As", "4i", 0.2938, 0, 0.8689], ["Se", "4i", 0.2672, 0, 0.3302], ["Se", "4i", 0.4758, 0, 0.7204], ["S", "4i", 0.1431, 0, 0.9568]], "relaxed_in": "r²SCAN+rVV10", "starting_structure": "a calculated one, made by putting other elements into a structure from the Materials Project or the Crystallography Open Database and relaxing it with the learned potential PET-OMat"}, "ground_state": {"method": "r²SCAN+rVV10", "program": "our DFT code", "energy_above_hull_meV_per_atom": 36, "magnetic_order": "none"}, "notes_on_the_results": {"notes": ["From another starting structure this defect rearranged the whole cell, so a lower form exists, its energies are upper limits, and its levels may be wrong.", "VASP then ran HSE06 on three of the defect's structures and on the perfect cell, with the atoms held. Those are the states that were stable in r²SCAN or might become so, and the hybrid hasn't tested any other charge. The valence-band top is the perfect cell's highest level, moved by r²SCAN's step from its k-point to the true top, and the gap of 1.1 eV is HSE06's by our DFT code.", "As the Fermi level rises through the gap, the defect's charge goes from +2 to 0. (+2/0) lies 0.54 eV above the valence-band top and 0.57 eV below the conduction-band bottom. It takes more than one electron at once (negative U), and there the charge +1 lies 0.22 eV higher. No negative state was found to be stable in the gap.", "Counting from the valence-band top, the study from r²SCAN+rVV10's energies, in the same gap, has (+2/0) at 0.38 eV.", "At a charge of +2, its 3 nearest As (at first 2.31 to 2.56 Å away) move about 0.1 Å outwards. At a charge of 0, its 3 nearest As (at first 2.31 to 2.56 Å away) move by up to 0.4 Å inwards.", "No run was made at a negative charge, since the search stops where PBEsol shows no level of the defect's own for more electrons, so such a state isn't ruled out.", "The study in r²SCAN has these doubts, which the hybrid hasn't tested. With the Fermi level at the conduction-band bottom, Se on S's site and a distant vacancy of Se together cost 1.3 eV less, so there this vacancy may turn into such a pair.", "The remark that a lower form exists rests on a run at a charge of −2, beyond the charges that were calculated here. So a further charge may be stable, but that doesn't show a lower form at any of these.", "The remaining notes are on the crystal's structure and ground state.", "Another structure of this formula, one from our own calculations in space group P1, whose strongest bonds, judged by their lengths, form layers, lies 34 meV per atom below the crystal.", "At its size, the gap in r²SCAN+rVV10 is typically 20 to 40% too narrow, by our tests, and can be under half the real one."]}, "run_times": {"this_property": ["Our DFT code, r²SCAN single point, 2 runs (10 atoms): 9 s (40 k-points) and 16 s (160 k-points) on 4 vCPUs (AMD EPYC).", "Our DFT code, r²SCAN single point with band energies (10 atoms, 108 k-points, bands at 159 k-points): 14 s on 16 vCPUs (AMD EPYC).", "Our DFT code, r²SCAN single point with band energies, 4 runs (10 atoms): from 14 s (108 k-points, bands at 20 k-points) to 19 s (96 k-points, bands at 4 k-points) on 4 vCPUs (AMD EPYC), summing to 66 s.", "Our DFT code, HSE06 single point with band energies (10 atoms, 81 k-points, bands at 10 k-points): 3.9 min on 16 vCPUs (AMD EPYC).", "Our DFT code, r²SCAN DFPT Γ-point phonons, permittivity and Born charges with their ground state (10 atoms, 108 k-points, 525-point k-mesh for the density and further k-points of its own for the field's response): 4.3 min on 16 vCPUs (AMD EPYC).", "Our DFT code, r²SCAN DFPT Γ-point phonons with their ground state (10 atoms, 432 k-points): 2.0 min on 16 vCPUs (AMD EPYC).", "pydefect, finite-size charge corrections, 8 runs: 2 to 3 s each on 4 vCPUs (AMD EPYC), summing to 23 s.", "Its runs, timed or not, include those on the perfect crystal, and the semilocal search for the defect's structures."]}}